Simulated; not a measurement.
{"formula": "Mo2TcSe4", "space_group": "P-1", "property": "relaxed structure and formation energy", "method": {"name": "r²SCAN", "program": "dft", "known_error": "On compounds other than oxides and halides in our tests, it missed measured formation enthalpies by 0.06 eV per atom and volumes by 1.6% on average. Its competing phases and elements may have used any of our builds. Put on one zero, their energies agreed within 0.13 meV per atom in nine of ten, but about one magnetic run in fifty ended in another state."}, "notes": ["A learned potential took the relaxation's first steps, and DFT finished it. No distortion of lower symmetry was looked for, except any that an order of spins or orbitals brings, so the crystal may be unstable against one.", "The hull is built from a list of measured and predicted phases of these elements, in the same method. Most of those were relaxed by a learned potential and then loosely by DFT, which in a few left the potential's cell as it was.", "In our tests the cohesive energies of 22 transition metals missed by 0.4 eV per atom on average, and a compound carries its elements' errors in proportion.", "The density takes Tc's mass number as 98.", "A label such as Mo1 counts that element's sites, in the structure's order.", "The formation energy is relative to bcc Mo, hcp Tc and trigonal Se.", "Our list of phases has no other structure of this formula, so none was compared.", "Technetium has no stable isotope, so this crystal is radioactive."], "caution": "Some of these results are doubtful; see the notes after them.", "structure": {"cell": {"a": 6.703, "b": 6.77, "c": 6.829, "alpha": 93.83, "beta": 91.89, "gamma": 93.55}, "sites": [["Mo", "2i", 0.0521, 0.4141, 0.2361], ["Mo", "2i", 0.0905, 0.7644, 0.4561], ["Tc", "2i", 0.253, 0.4529, 0.5816], ["Se", "2i", 0.1124, 0.2716, 0.869], ["Se", "2i", 0.2311, 0.1279, 0.3704], ["Se", "2i", 0.2782, 0.7891, 0.7792], ["Se", "2i", 0.3829, 0.6193, 0.274]], "relaxed_in": "r²SCAN", "before_relaxation": {"source": "a guess, made by putting other elements into another crystal's structure, and relaxing or resizing it with learned potentials", "space_group": "P-1", "cell": {"a": 6.714, "b": 6.783, "c": 6.787, "alpha": 93.56, "beta": 92.42, "gamma": 93.78}, "sites": [["Mo", "2i", 0.0508, 0.4118, 0.2376], ["Mo", "2i", 0.0919, 0.7638, 0.4569], ["Tc", "2i", 0.262, 0.4524, 0.587], ["Se", "2i", 0.1129, 0.2705, 0.8696], ["Se", "2i", 0.233, 0.1294, 0.3793], ["Se", "2i", 0.2886, 0.7808, 0.7836], ["Se", "2i", 0.3827, 0.6185, 0.2757]]}}, "values": {"formation_energy_eV_per_atom": -0.665, "energy_above_hull_meV_per_atom": 0, "cohesive_energy_eV_per_atom": 4.61, "band_gap_eV": 0.0, "states_at_fermi_level_per_eV_per_atom": 0.14, "unenhanced_sommerfeld_coefficient_mJ_per_K2_per_mol_of_atoms": 0.34, "density_g_per_cm3": 6.52, "volume_Å3_per_atom": 22.03, "magnetic_order": "none", "dimensions_of_bonding": 3, "is_polar": false, "nearest_neighbours_Å": {"Mo–Se": 2.49, "Tc–Se": 2.54}, "neighbours": {"Mo1 and Mo2": "5 Se at 2.49 to 2.69 Å, 2 Tc at 2.61 to 2.67 Å and 2 Mo at 2.67 to 2.72 Å", "Tc": "5 Se at 2.54 to 2.69 Å and 4 Mo (2 at 2.61, 1 at 2.65 and 1 at 2.67 Å)", "Se1 and Se2": "3 Mo at 2.55 to 2.69 Å and 1 Tc at 2.54 to 2.56 Å", "Se3": "2 Mo at 2.49 and 2.53 Å and 1 Tc at 2.56 Å", "Se4": "2 Mo at 2.54 and 2.57 Å and 2 Tc at 2.60 and 2.69 Å"}, "shortest_distances_of_other_pairs_Å": {"Tc–Tc": 3.56}, "lowest_mixture_of_other_formulas": [{"formula": "MoTc2Se4", "space_group": "P1", "share_of_atoms": 0.5, "formation_energy_eV_per_atom": -0.686, "structure_is_by_analogy": true}, {"formula": "MoSe2", "space_group": "R3m", "share_of_atoms": 0.429, "formation_energy_eV_per_atom": -0.749, "structure_is_from": "the Materials Project"}, {"formula": "Mo", "share_of_atoms": 0.071}], "energy_above_that_mixture_meV_per_atom": -1}, "notes_on_the_results": {"notes": ["The states at the Fermi level are averaged over about 0.1 eV. Its bands overlap so little that this average may be what gives it most of them, so they and the Sommerfeld coefficient are only rough.", "Through its 5 Se, each Mo shares edges with 3 Mo and 2 Tc, and corners with 2 Mo (Mo–Se–Mo 131 to 136°) and 2 Tc. Through its 5 Se, Tc shares edges with 4 Mo and 1 Tc, and corners with 4 Mo.", "The relaxed crystal is itself among the listed phases, one built by analogy with a form of RuMo₂Se₄.", "No lower state came from starting with parallel spins. The first, coarse run had moments, which died in the relaxation.", "It has no gap, as the valence and conduction bands overlap, by at least 0.04 eV.", "Its bands, in r²SCAN, touch or overlap only slightly, and that functional can close a real gap."]}, "run_times": {"relaxation_and_ground_state": ["The learned potential PET-MAD, first guess at the structure, which DFT may not use (14 atoms): 10 s on 4 vCPUs (AMD EPYC).", "r²SCAN single point, 5 runs (14 atoms): from 11 s (36 k-points, spin-polarised) to 53 s (320 k-points) on 16 vCPUs (Intel Xeon), summing to 2.2 min.", "r²SCAN relaxation, 2 runs (14 atoms, 128 k-points, spin-polarised, 8 steps): 36 s to 2.5 min each on 16 vCPUs.", "r²SCAN single point with band energies, 3 runs (14 atoms, 150 k-points): from 12 s (bands at 83 k-points) to 54 s (bands at 392 k-points) on 16 vCPUs, summing to 91 s.", "Together these used 1.8 vCPU-hours."]}}